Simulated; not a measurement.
{"formula": "Cs2PaBr2Cl4", "space_group": "C2/m", "property": "magnetic ordering temperature, exchange couplings and magnons", "method": {"name": "r²SCAN+rVV10 fit to collinear orders' energies, with a classical Monte Carlo", "program": "The DFT code and UppASD 6.0.2", "known_error": "Our tests had too few crystals with such spins to give its error."}, "notes": ["These values belong to the calculated collinear order, which may well not be the real one, and another order would have others.", "The couplings are from the energies of collinear orders, with the relaxed crystal held. 12 runs were made, in cells of up to 36 atoms. The k-meshes have 12 to 18 points.", "The Curie–Weiss temperature is much rougher than an ordering temperature, and can have the wrong sign where couplings compete.", "With the same couplings, quantum spins S would have mean-field and Curie–Weiss temperatures (S + 1)/S times as large as these classical ones.", "The remaining notes are on the crystal's structure and ground state.", "Few compounds of Pa have been made, so a missing competing phase is likelier than usual.", "A partly filled 5f shell has several states in r²SCAN, and a calculation can end in one that is up to 0.1 eV per atom above the lowest, with another gap and another ranking of the magnetic orders.", "r²SCAN puts the filled 5f levels of protactinium too high and the empty ones too low, so the real gap may be much wider than r²SCAN's, as it was by 1.5 to 2 eV in our tests of three dioxides.", "With spin–orbit coupling a gap in r²SCAN+rVV10 is usually too narrow, so it needn't be nearer the real one than the gap without.", "r²SCAN+rVV10 can choose the wrong magnetic order, or give one to a crystal that really has none."], "caution": "Some of these results are doubtful; see the notes after them.", "values": {"curie_temperature_K": null}, "structure": {"cell": {"a": 13.281, "b": 7.53, "c": 6.087, "beta": 91.32}, "sites": [["Cs", "4i", 0.3394, 0, 0.262], ["Pa", "2a", 0, 0, 0], ["Br", "4i", 0.1759, 0, 0.753], ["Cl", "8j", 0.0815, 0.254, 0.2442]], "relaxed_in": "r²SCAN+rVV10", "starting_structure": "a calculated one from the Alexandria database"}, "ground_state": {"method": "r²SCAN+rVV10", "program": "dft", "energy_above_hull_meV_per_atom": 3, "magnetic_order": "ferromagnetic", "kind_of_order_is_decided_in_this_method": false}, "notes_on_the_results": {"notes": ["Because of the f moments of Pa, none of the figures below is given as a value.", "They are fitted to E = −Σ J e·e over pairs of unit vectors, so a positive J favours parallel spins. There are 3 couplings, out to 7.6 Å, which take in those of longer bonds. The fit misses the energies by 0.00 meV per spin, where those energies span 0.14 meV per spin. The spins are Pa 1.0 μB, by the orders' net moments. Spin–orbit coupling is left out, and the functional describes the f moments of Pa badly, so what follows may be far from the truth. One of the orders lies 0.14 meV per spin below the calculated order.", "The chief couplings in meV, each with the first atom's number of such neighbours: Pa–Pa −0.02 (2 at 6.09 Å), −0.01 (2 at 7.53 Å), −0.02 (4 at 7.63 Å).", "All of one atom's couplings add up to: Pa −0.16 meV.", "Cooled in UppASD, the model ends in a spiral with a period of about 8.9 Å, 0.13 meV per spin below this order. In that state the Pa–Pa pairs at 6.09 Å that are parallel in this order have a mean cosine of −1.00, and the Pa–Pa pairs at 7.63 Å that are parallel in this order have a mean cosine of −0.87.", "In a classical Monte Carlo (UppASD) the cooled state orders at 0.23 K, against 0.41 K in mean field. That state isn't the collinear order that was calculated. The Curie–Weiss temperature is −0.63 K for these classical spins.", "The remaining notes are on the crystal's structure and ground state.", "The ground state's moments on protactinium are the spins alone, without the orbital moments that spin–orbit coupling brings. The real moments on protactinium, and their order, may be quite different, or they may vanish.", "The magnetic order is undecided, since the lowest states are too close to rank with confidence.", "The gap depends on the order: in r²SCAN+rVV10 and on the same k-points, another state, with opposed spins and no net moment, has a gap that is 0.08 eV wider."]}, "run_times": {"this_property": ["r²SCAN+rVV10 single point, 12 runs (spin-polarised): from 6 s (18 atoms, 18 k-points) to 30 s (36 atoms, 12 k-points) on 16 vCPUs, summing to 2.7 min.", "UppASD, classical Heisenberg Monte Carlo temperature scan with the model's ground state (1 spin and 4 couplings per cell, supercells of some thousands of spins): 17 s on 16 vCPUs (AMD EPYC).", "Together these used 48 vCPU-minutes."]}}